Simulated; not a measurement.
{"material": "Au(001) on Ta₂C(01−12) (anti-CdI₂ structure)", "family": "metal films on conducting carbides and nitrides", "design": {"metal": "Au(001)", "substrate": "Ta2C(01-12)"}, "interface": "Au(001) on Ta₂C(01−12) (anti-CdI₂ structure)", "metal_structure": "fcc", "model": "A clean film on a clean face, at 0 K. It is strained to a common cell with at least six of its atoms to a layer, and never to a smaller one or a multiple of that, even where the two lattices match, so it usually meets the face at many different sites. The work of adhesion is the work to part them, or twice the metal's surface energy if that is less. The contact angle follows from it by the Young–Dupré equation.", "method": "r²SCAN+rVV10 with PAW at 450 eV, in the DFT code. The learned potential PET-MAD searched for the face's reconstruction and the film's placing, and DFT relaxed the lowest that it found, with the ceramic's lower half held and the film's outer layers rigid. There is no dipole correction. Each material's crystal and surface energy, and an insulator's band edges, were calculated once beforehand, and aren't among this design's timed runs.", "check_against_measurements": {"summary": "The work of adhesion was compared with published wetting, mostly read at second hand (Samsonov 1980, Xiao 1996, Nicholas 1998, Frage 2002, and others). Nearly all is of liquid drops, whose works were divided by 0.78, the median ratio of the liquids' measured tensions to the calculated surface energies. Only six pairs on these crystals were scored, too few for a verdict. Changes between Ag, Cu, Co and Ni on TiN were 0.89 J/m² off, against 1.68 for predicting none. The one change of substrate was 2.7 J/m² off, against a single doubtful angle for Co on ZrN, so the least change is supported only for a change of metal. On TiN and TiC, Ag, Cu, Co and Sn came out 0.5 to 1.2 J/m² too high. Pairs that reacted in the laboratory or were disputed were left out, though some are allowed here, such as Co on TiC. The angle was not scored, and the height is unchecked. Those six are all on the rock salt structure. Two that were found later, Cu on Mo₂C and Ag on Ti₂SnC, were missed by 0.1 and 0.2 J/m². The second was calculated to wet fully, so its value is just twice silver's surface energy. The other structures are unchecked, as are films of Sb, Bi and compounds.", "properties": {"work of adhesion": {"bar": "missed, with an error in a change of 1.30 J/m² where at most 0.45 was allowed, on 4 independent changes where 8 were needed", "least_change_taken_as_resolved": "1.5 J/m²"}}}, "caution": "Some of these results are doubtful; see the notes after them.", "work_of_adhesion_J_per_m2": 2.79, "work_to_part_J_per_m2": 3.52, "work_to_part_before_sides_relax_J_per_m2": 4.36, "work_to_part_by_PET_MAD_J_per_m2": 2.98, "given_back_as_sides_relax_J_per_m2": {"film": 0.64, "ceramic": 0.21}, "contact_angle_degrees": 0, "metal_surface_energy_J_per_m2": 1.39, "ceramic_surface_energy_mean_of_both_faces_J_per_m2": 3.46, "first_layer_above_highest_ceramic_atom_angstrom": 1.72, "first_layer_to_nearest_ceramic_atom": {"Au–Ta": {"least_angstrom": 2.7, "mean_angstrom": 2.81, "film_atoms": 8, "film_atoms_near_the_least": 8, "near_means_within_angstrom": 0.35}, "Au–C": {"least_angstrom": 2.3, "mean_angstrom": 3.16, "film_atoms": 8, "film_atoms_near_the_least": 1, "near_means_within_angstrom": 0.35}}, "in_the_top_angstrom_of_a_cell_of_the_bare_face": "2 Ta and 1 C", "area_angstrom2": 67.9, "film_principal_strains": [0.0494, -0.0378], "angle_as_laid_between_film_shortest_in_plane_bond_and_face_shortest_repeat_degrees": 18.6, "k_mesh": [4, 3, 1], "crystals": ["Ta₂C is indexed in P-3m1, with a = 3.103 Å, c = 4.933 Å, as DFT relaxed it. It started from the Crystallography Open Database's entry 8101059, which PET-MAD relaxed first."], "structure_relaxed_by_PET_MAD": {"cell_angstrom": [[3.103, 7.295, 0.0], [-9.308, 0.0, 0.0], [0.0, 0.0, 27.119]], "elements": ["Ta", "Ta", "Ta", "C", "C", "C", "Ta", "Ta", "Ta", "Ta", "Ta", "Ta", "C", "C", "C", "Ta", "Ta", "Ta", "Ta", "Ta", "Ta", "C", "C", "C", "Ta", "Ta", "Ta", "Ta", "Ta", "Ta", "C", "C", "C", "Ta", "Ta", "Ta", "Ta", "Ta", "Ta", "C", "C", "C", "Ta", "Ta", "Ta", "Au", "Au", "Au", "Au", "Au", "Au", "Au", "Au", "Au", "Au", "Au", "Au", "Au", "Au", "Au", "Au", "Au", "Au", "Au", "Au", "Au", "Au", "Au", "Au", "Au", "Au", "Au", "Au", "Au", "Au", "Au", "Au"], "positions_angstrom": [[-4.653, 5.422, 5.5], [-1.55, 5.422, 5.5], [1.553, 5.422, 5.5], [-6.204, 3.929, 5.597], [-3.102, 3.929, 5.597], [0.001, 3.929, 5.597], [-4.653, 2.494, 6.101], [-1.55, 2.494, 6.101], [-7.756, 2.494, 6.101], [-6.205, 0.162, 7.158], [-3.102, 0.162, 7.158], [0.001, 0.162, 7.158], [-4.653, 5.945, 7.527], [-1.551, 5.945, 7.527], [1.552, 5.945, 7.527], [-6.205, 4.449, 7.847], [-3.102, 4.449, 7.847], [0.001, 4.449, 7.847], [-4.654, 2.131, 8.99], [-1.551, 2.131, 8.99], [-7.757, 2.131, 8.99], [-6.206, 0.624, 9.308], [-3.103, 0.624, 9.308], [-0.0, 0.624, 9.308], [-4.652, 6.415, 9.651], [-1.551, 6.416, 9.654], [1.551, 6.416, 9.65], [-6.204, 4.125, 10.801], [-3.103, 4.119, 10.815], [-0.006, 4.13, 10.818], [-4.654, 2.627, 11.142], [-1.552, 2.636, 11.168], [-7.753, 2.634, 11.134], [-6.211, 1.109, 11.446], [-3.101, 1.109, 11.444], [-0.001, 1.122, 11.407], [-4.645, 6.074, 12.697], [-1.553, 6.108, 12.73], [1.56, 6.109, 12.737], [-6.199, 4.649, 12.939], [-3.102, 4.623, 12.996], [0.01, 4.661, 12.955], [-4.67, 3.146, 13.233], [-1.535, 3.196, 13.27], [-7.76, 3.191, 13.224], [1.84, 6.294, 15.549], [3.186, 10.295, 15.608], [0.024, 8.234, 14.278], [-3.019, 8.076, 14.27], [3.278, 8.055, 14.102], [-0.948, 5.795, 15.464], [-0.49, 12.099, 15.354], [6.197, 10.792, 15.529], [3.86, 5.604, 17.41], [5.262, 9.133, 17.457], [2.58, 8.285, 17.468], [-0.119, 7.584, 17.396], [-2.823, 6.647, 17.386], [4.163, 11.964, 17.604], [1.344, 11.131, 17.49], [-1.248, 10.12, 17.43], [1.837, 6.518, 19.569], [3.389, 10.166, 19.569], [0.674, 9.254, 19.569], [-2.041, 8.342, 19.569], [4.552, 7.43, 19.569], [-0.878, 5.606, 19.569], [-0.49, 11.989, 19.569], [6.104, 11.078, 19.569], [3.776, 5.606, 21.619], [5.328, 9.254, 21.619], [2.613, 8.342, 21.619], [-0.102, 7.43, 21.619], [-2.817, 6.518, 21.619], [4.164, 11.989, 21.619], [1.449, 11.078, 21.619], [-1.266, 10.166, 21.619]]}, "structure_relaxed_by_DFT": {"cell_angstrom": [[3.103, 7.295, 0.0], [-9.308, 0.0, 0.0], [0.0, 0.0, 27.119]], "elements": ["Ta", "Ta", "Ta", "C", "C", "C", "Ta", "Ta", "Ta", "Ta", "Ta", "Ta", "C", "C", "C", "Ta", "Ta", "Ta", "Ta", "Ta", "Ta", "C", "C", "C", "Ta", "Ta", "Ta", "Ta", "Ta", "Ta", "C", "C", "C", "Ta", "Ta", "Ta", "Ta", "Ta", "Ta", "C", "C", "C", "Ta", "Ta", "Ta", "Au", "Au", "Au", "Au", "Au", "Au", "Au", "Au", "Au", "Au", "Au", "Au", "Au", "Au", "Au", "Au", "Au", "Au", "Au", "Au", "Au", "Au", "Au", "Au", "Au", "Au", "Au", "Au", "Au", "Au", "Au", "Au"], "positions_angstrom": [[-4.653, 5.422, 5.5], [-1.55, 5.422, 5.5], [1.553, 5.422, 5.5], [-6.204, 3.929, 5.597], [-3.102, 3.929, 5.597], [0.001, 3.929, 5.597], [-4.653, 2.494, 6.101], [-1.55, 2.494, 6.101], [-7.756, 2.494, 6.101], [-6.205, 0.162, 7.158], [-3.102, 0.162, 7.158], [0.001, 0.162, 7.158], [-4.653, 5.945, 7.527], [-1.551, 5.945, 7.527], [1.552, 5.945, 7.527], [-6.205, 4.449, 7.847], [-3.102, 4.449, 7.847], [0.001, 4.449, 7.847], [-4.654, 2.131, 8.99], [-1.551, 2.131, 8.99], [-7.757, 2.131, 8.99], [-6.206, 0.624, 9.308], [-3.103, 0.624, 9.308], [0.0, 0.624, 9.308], [-4.652, 6.412, 9.626], [-1.554, 6.415, 9.628], [1.548, 6.413, 9.62], [-6.217, 4.122, 10.765], [-3.105, 4.109, 10.79], [-0.014, 4.129, 10.772], [-4.664, 2.622, 11.114], [-1.556, 2.63, 11.136], [-7.766, 2.632, 11.1], [-6.218, 1.108, 11.429], [-3.106, 1.107, 11.424], [-0.012, 1.125, 11.384], [-4.667, 6.064, 12.652], [-1.576, 6.111, 12.686], [1.535, 6.108, 12.693], [-6.222, 4.633, 12.898], [-3.118, 4.611, 12.982], [-0.006, 4.65, 12.907], [-4.684, 3.12, 13.195], [-1.544, 3.17, 13.239], [-7.781, 3.17, 13.18], [1.893, 6.268, 15.48], [3.184, 10.234, 15.537], [-0.026, 8.211, 14.268], [-3.081, 8.065, 14.286], [3.272, 8.023, 14.049], [-0.811, 5.651, 15.352], [-0.354, 11.981, 15.254], [6.17, 10.944, 15.437], [3.966, 5.609, 17.257], [5.304, 9.1, 17.244], [2.635, 8.24, 17.339], [-0.075, 7.607, 17.168], [-2.745, 6.678, 17.098], [4.196, 11.927, 17.457], [1.346, 11.09, 17.358], [-1.244, 10.086, 17.234], [1.842, 6.493, 19.333], [3.394, 10.141, 19.333], [0.679, 9.229, 19.333], [-2.036, 8.317, 19.333], [4.557, 7.405, 19.333], [-0.873, 5.582, 19.333], [-0.485, 11.964, 19.333], [6.109, 11.053, 19.333], [3.782, 5.582, 21.383], [5.333, 9.229, 21.383], [2.618, 8.317, 21.383], [-0.097, 7.405, 21.383], [-2.812, 6.493, 21.383], [4.17, 11.964, 21.383], [1.454, 11.053, 21.383], [-1.26, 10.141, 21.383]]}, "work_of_adhesion_is_capped": "The calculated work to part is larger than the metal's own work of cohesion, so the work of adhesion is the latter. The work to part is the interface's, and a margin of under about 0.1 J/m² doesn't settle which would break first.", "notes_on_the_results": {"warnings": ["The first layer's atoms have moved sideways against one another by 0.7 Å in rms, so that layer has turned or rearranged under the rest of the film, and the results are for that structure. In PET-MAD this placing takes 2.98 J/m² to part, against a median of 2.98 for all 16.", "In every placing that PET-MAD tried, some atom left its layer, so this interface is not abrupt."]}, "run_times": ["search of a film's placings with PET-MAD (77 atoms): 79 s on 16 vCPUs (AMD EPYC).", "r²SCAN+rVV10 relaxation of a slab, 5 runs (32 to 77 atoms): 51 to 538 s each on 16 vCPUs (AMD EPYC, Intel Xeon)."]}